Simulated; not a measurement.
{"formula": "TiTa2Si6", "space_group": "C222", "property": "orbital make-up of the electronic states", "method": {"name": "r²SCAN, with Löwdin's projections of the states", "program": "our DFT code", "known_error": "In our tests on 61 crystals, our DFT code and VASP agreed within 0.05 eV on a centre and 1 point on a share nine times in ten, but another choice of orbitals often changes a share by 10 to 60% of itself, and typically moves a centre by 0.1 eV, or by 0.3 for an early metal's d and 0.7 for a metal's p."}, "notes": ["Our DFT code projects the states on free atoms' orbitals, made orthogonal by Löwdin's method, and our own script averages over energy, so counts and shares are approximate.", "A shell's centre is the mean energy of the middle 80% of its filled states, over all its element's atoms, and its marks are the means around their 10% and 90% points. Its count includes its share of the bonds, so a formally empty shell has one too.", "Energies are from the Fermi level, and states are counted down to −17 eV. A shell may have gaps between its marks, so its centre is a mean and needn't be a level. Weight in a distant band can pull a mark far out, and the centre too.", "Densities of states are of both spins, and are converged to about 5%, except beside narrow peaks and in dips. Those at the Fermi level are averaged over about 0.1 eV, so beside a steep edge they take in its tail.", "The rest of the states lies in shells that aren't named, such as most elements' outer s, or in no orbital, as between the atoms. Most metals' empty p shells aren't projected on, so their neighbours' counts and shares take in part of that weight.", "These states are calculated without spin–orbit coupling, which would split Ta 5d."], "values": {"filled_shells": {"Ti 3d": {"electrons_per_atom": 3.2, "centre_eV": -2.16, "lower_mark_eV": -6.3, "upper_mark_eV": -0.6}, "Ta 5d": {"electrons_per_atom": 4.4, "centre_eV": -3.04, "lower_mark_eV": -7.7, "upper_mark_eV": -0.9}, "Si 3p": {"electrons_per_atom": 2.7, "centre_eV": -4.39, "lower_mark_eV": -9.6, "upper_mark_eV": -1.6}}, "states_at_the_fermi_level_per_eV_per_atom": 0.21, "mean_states_per_eV_per_atom_in_ranges_from_the_fermi_level": {"−1.5 to 0 eV": 0.34, "−0.3 to 0 eV": 0.2, "0 to 0.3 eV": 0.29, "0 to 1.5 eV": 0.28}, "shares_at_the_fermi_level_percent": {"Ta 5d": 43, "Ti 3d": 25, "Si 3p": 23, "the rest": 9}, "states_at_the_fermi_level_per_eV_per_atom_of_its_element": {"Ti 3d": 0.46, "Ta 5d": 0.4, "Si 3p": 0.072}}, "structure": {"cell": {"a": 4.745, "b": 8.251, "c": 6.556}, "sites": [["Ti", "2a", 0, 0, 0], ["Ta", "4k", 0.25, 0.25, 0.6659], ["Si", "4g", 0, 0.3441, 0], ["Si", "8l", 0.2438, 0.4205, 0.3307]], "relaxed_in": "r²SCAN", "starting_structure": "a calculated one from the Alexandria database"}, "ground_state": {"method": "r²SCAN", "program": "our DFT code", "energy_above_hull_meV_per_atom": 0, "magnetic_order": "none"}, "notes_on_the_results": {"notes": ["Within 1.5 eV of the Fermi level the density of states, per eV and atom and averaged over about 0.1 eV, is highest (0.63) at the lower end of that range. Within 1.5 eV of the Fermi level it is lowest (0.20) at −0.05 eV."]}, "run_times": {"this_property": ["Our DFT code, r²SCAN single point with density of states (9 atoms, 486 k-points, 2,560-point k-mesh for the density of states): 25 s on 16 vCPUs (AMD EPYC)."]}}